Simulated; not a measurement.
{"title": "Si₃H₈(g) + H* → SiH₃* + Si₂H₆(g), at a surface Si atom on H-covered Si(110)", "sort": "exchange with a surface group", "process": "epitaxy on Si from the vapour, or its doping, pretreatment or contamination", "equation": "Si₃H₈(g) + H* → SiH₃* + Si₂H₆(g)", "surface": "H-covered Si(110): unreconstructed. Each dangling bond bears H. The site is a surface Si atom. In the equation, * marks a group on the surface.", "molecules": ["trisilane"], "series": [{"series": "exchange with a surface group, as the reaction changes (crystal: Si; face: (110); cover of the other sites: H; at a surface Si atom)", "what_changes": "the reaction", "here": "Si₃H₈(g) + H* → SiH₃* + Si₂H₆(g)"}, {"series": "exchange with a surface group, as the face changes (reaction: Si₃H₈(g) + H* → SiH₃* + Si₂H₆(g); crystal: Si; cover of the other sites: H)", "what_changes": "the face", "here": "(110), at a surface Si atom"}, {"series": "exchange with a surface group, as the crystal changes (reaction: Si₃H₈(g) + H* → SiH₃* + Si₂H₆(g); face: (110); cover of the other sites: H)", "what_changes": "the crystal", "here": "Si, at a surface Si atom"}], "method": {"slab": "The slab has 5 atomic layers, and was built at the bulk's r²SCAN+rVV10 lattice constants. Its lowest layer is held, as is the underside's ending of H. The top's reconstruction and cover were chosen, and weren't tested against others. For this record DFT relaxed all but the 24 held atoms of the slab's 84 (Si₆₀H₂₄), in a periodic cell of 11.53 by 10.87 Å at 90° (1.25 nm²) that is 27.5 Å high.", "dft": "Plane-wave PAW DFT in our DFT code, with a cutoff of 510 eV (around which the plane waves fade out), a 2×2 mesh of k-points shifted from Γ by 0.5 and 0.5 of a step, Gaussian smearing of 0.02 eV and a dipole correction. Each gas is one molecule in a box, at the same cutoff. Structures were converged on r²SCAN+rVV10's own forces, to 0.03 eV/Å unless a doubt says otherwise, by our optimiser, in which a learned potential only chooses the next point. Each energy is then a single point with a search for lower electronic states, magnetic ones included. The values in HSE06-D3(BJ), rev-vdW-DF2, RPBE and ωB97M-V are such single points on r²SCAN+rVV10's structures, and not those methods' own minima or saddles. RPBE has no dispersion term, so can put a state that dispersion binds, as it does a large adsorbed molecule, far too high.", "search": "Paths were searched with the potential PET-MAD (PET-MAD-S 1.6, learned from r²SCAN without spin), with D3(BJ) added. From 2 choices of reacting atoms it relaxed 112 poses with the bonds half made, tried to climb from 16 of them to saddles, and drove the bonds from 10 other starts, and found 17 paths, repeats included. The choices were of these sorts: the two bonds swap partners; the molecule's Si atom gives one of its own H atoms to the leaving group, and takes the surface's. 3 of the lowest paths were then tried in DFT. The record gives one that runs downhill from the gas if there is one, and otherwise the lowest, preferring those without side reactions. Each saddle has a negative curvature in DFT, and was followed down on both sides. A lower path, or another reaction altogether, may exist. Any barrier between the gas and the path's start wasn't searched for in DFT.", "clusters": "A value “on a cluster” is the slab's in ωB97M-V, plus the named method's less ωB97M-V's on H18Si7, which is cut from each structure around the reacting atoms, with H on its 7 cut bonds. A gas is its own cluster. Those runs are our DFT code's, all-electron and scalar-relativistic, with the functionals in x2c-TZVPPall with added diffuse functions, and with no counterpoise correction. CCSD(T) is on restricted Hartree–Fock orbitals, with a frozen core and frozen natural orbitals, in x2c-TZVPPall, and MP2 adds the step to x2c-QZVPPall with diffuse functions, without extrapolating. Whatever the cluster leaves out, such as most of a molecule's binding by dispersion, stays the hybrid's. As a test of the cut, the change from r²SCAN+rVV10 to ωB97M-V in the barrier differs by 0.03 eV between cluster and slab, or 2% of that value.", "zero_point_terms": "They are harmonic, from the vibrations of 18 atoms at and around the reacting bonds, with all the others held. Each is for r²SCAN+rVV10's own states, and needn't suit a method whose value is between others.", "warnings": "The optimiser's points go through the program's interface for dynamics, which can warn of a trajectory's energy whenever the search jumps to an unrelated structure. A real change of electronic state at a given structure shows against its single point, and is then listed as a doubt."}, "known_errors": ["This sort of step hasn't been checked against measurements. Where 17 of our saddles' energies from the gas were set against experiments, mostly for small molecules on silicon and metals, r²SCAN+rVV10 was off by 0.38 eV on average (70% of their mean size), and too low in 16. On the same structures the error was 0.30 eV (55%) in rev-vdW-DF2, 0.28 eV (51%) in RPBE.", "In 94 random steps of this kind, a second search with two to four times the tries found a path more than 0.1 eV lower, or one with no barrier, in 6, where barriers averaged 1.0 eV. Six slower ones hadn't ended, and neither search can find a mechanism that wasn't among its routes.", "On our structures, mostly of non-metals, VASP's single points repeated 133 of r²SCAN+rVV10's barriers to 0.008 eV on average (1% of their mean size), and 159 reaction energies to 0.012 eV (1%). A finer k-mesh moved such values by under 0.01 eV on average (under 1%), and by 0.17 eV at most.", "Energies are electronic ones, extrapolated to no smearing, with no zero-point, thermal or entropy terms and no spin–orbit coupling. They hold for this slab and coverage, and the slab's size wasn't varied for this case."], "reacting_bonds": {"site_and_mechanism": "the molecule's Si atom gives one of its own H atoms to the leaving group, and takes the surface's", "bonds_to_form": ["Si86–Si5", "Si86–H83", "H87–Si85"], "bonds_to_break": ["Si86–Si85", "Si86–H87", "Si5–H83"]}, "outcome": "Two saddles were found on the path.", "values": [{"quantity": "barrier", "definition": "The energy of saddle 2 less that of the adsorbed complex. It's the path's largest rise from a minimum to a later saddle. The path itself starts 0.08 eV above the latter, and no barrier between those two was calculated. In CCSD(T) on a cluster, HSE06-D3(BJ) and ωB97M-V, another of the path's saddles or minima gives a larger value, which is the one given.", "eV": {"r²SCAN+rVV10": 1.78, "CCSD(T) on a cluster": 1.94, "HSE06-D3(BJ)": 1.82, "rev-vdW-DF2": 1.66, "RPBE": 1.7, "ωB97M-V": 1.86}, "agreement": "The slab's 4 methods with dispersion span 0.20 eV, or 11% of r²SCAN+rVV10's value.", "zero_point_term_to_add_eV": {"r²SCAN+rVV10": -0.03}}, {"quantity": "saddle's energy from the gas", "definition": "The energy of saddle 2 less that of the reactants apart. It's negative where the saddle lies below the gas's level. In CCSD(T) on a cluster, HSE06-D3(BJ) and ωB97M-V, another of the path's saddles or minima gives a larger value, which is the one given.", "eV": {"r²SCAN+rVV10": 1.47, "CCSD(T) on a cluster": 1.51, "HSE06-D3(BJ)": 1.33, "rev-vdW-DF2": 1.3, "RPBE": 1.92, "ωB97M-V": 1.43}, "agreement": "The slab's 4 methods with dispersion agree on the sign, and span 0.17 eV, or 12% of r²SCAN+rVV10's value. RPBE, without dispersion, has the same sign as r²SCAN+rVV10.", "zero_point_term_to_add_eV": {"r²SCAN+rVV10": -0.01}}, {"quantity": "reverse barrier", "definition": "The energy of saddle 2 less that of the path's end. It's the largest such rise on the way back from the path's end. In CCSD(T) on a cluster, HSE06-D3(BJ) and ωB97M-V, another of the path's saddles or minima gives a larger value, which is the one given.", "eV": {"r²SCAN+rVV10": 1.81, "CCSD(T) on a cluster": 1.96, "HSE06-D3(BJ)": 1.86, "rev-vdW-DF2": 1.67, "RPBE": 1.67, "ωB97M-V": 1.89}, "agreement": "The slab's 4 methods with dispersion span 0.22 eV, or 12% of r²SCAN+rVV10's value.", "zero_point_term_to_add_eV": {"r²SCAN+rVV10": -0.03}}, {"quantity": "largest rise", "definition": "Each method's own largest rise from one state to a later one, between the reactants and the products, among the states that it calculated. In r²SCAN+rVV10 it's from the adsorbed complex to saddle 2.", "eV": {"r²SCAN+rVV10": 1.78, "CCSD(T) on a cluster": 1.94, "HSE06-D3(BJ)": 1.82, "rev-vdW-DF2": 1.66, "RPBE": 1.92, "ωB97M-V": 1.86}, "agreement": "The slab's 4 methods with dispersion span 0.20 eV, or 11% of r²SCAN+rVV10's value.", "zero_point_term_to_add_eV": {"r²SCAN+rVV10": -0.03}}, {"quantity": "adsorption energy", "definition": "The energy of the adsorbed complex less that of the reactants apart. It's negative where the gas binds, before it reacts. Only places near the reacting sites were searched.", "eV": {"r²SCAN+rVV10": -0.31, "CCSD(T) on a cluster": -0.43, "HSE06-D3(BJ)": -0.49, "rev-vdW-DF2": -0.35, "RPBE": 0.22, "ωB97M-V": -0.42}, "agreement": "The slab's 4 methods with dispersion agree on the sign, and span 0.18 eV, or 58% of r²SCAN+rVV10's value. RPBE, without dispersion, has the opposite sign to r²SCAN+rVV10.", "zero_point_term_to_add_eV": {"r²SCAN+rVV10": 0.02}}, {"quantity": "reaction energy", "definition": "The energy of the products apart less that of the reactants apart. It's negative where the step releases energy. The surface after was relaxed from this path's end, and may not be in its lowest form.", "eV": {"r²SCAN+rVV10": -0.14, "CCSD(T) on a cluster": -0.2, "HSE06-D3(BJ)": -0.24, "rev-vdW-DF2": -0.16, "RPBE": 0.12, "ωB97M-V": -0.19}, "agreement": "The slab's 4 methods with dispersion agree on the sign, and span 0.10 eV, or 71% of r²SCAN+rVV10's value. RPBE, without dispersion, has the opposite sign to r²SCAN+rVV10.", "zero_point_term_to_add_eV": {"r²SCAN+rVV10": 0.0}}, {"quantity": "reaction energy before anything leaves", "definition": "The energy of the path's end less that of the reactants apart.", "eV": {"r²SCAN+rVV10": -0.34, "CCSD(T) on a cluster": -0.46, "HSE06-D3(BJ)": -0.53, "rev-vdW-DF2": -0.37, "RPBE": 0.25, "ωB97M-V": -0.46}, "agreement": "The slab's 4 methods with dispersion agree on the sign, and span 0.19 eV, or 56% of r²SCAN+rVV10's value. RPBE, without dispersion, has the opposite sign to r²SCAN+rVV10.", "zero_point_term_to_add_eV": {"r²SCAN+rVV10": 0.03}}, {"quantity": "desorption energy of what leaves", "definition": "The energy of the products apart less that of the path's end. It includes the surface's relaxation afterwards, and no barrier to it was searched for.", "eV": {"r²SCAN+rVV10": 0.2, "CCSD(T) on a cluster": 0.26, "HSE06-D3(BJ)": 0.29, "rev-vdW-DF2": 0.21, "RPBE": -0.13, "ωB97M-V": 0.26}, "agreement": "The slab's 4 methods with dispersion agree on the sign, and span 0.09 eV, or 45% of r²SCAN+rVV10's value. RPBE, without dispersion, has the opposite sign to r²SCAN+rVV10.", "zero_point_term_to_add_eV": {"r²SCAN+rVV10": -0.02}}], "rate_constants": {"about": "log₁₀ of rates in s⁻¹ over one saddle at one site, by harmonic transition-state theory. Each takes its method's energies, and r²SCAN+rVV10's quantum vibrations of the atoms that the zero-point terms cover, with those under 50 cm⁻¹ raised to that. The spread is that of the methods with dispersion. It isn't the whole error, since tunnelling, other paths, anharmonic motion and the other atoms' entropy are left out. None is given where a barrier is too low for the theory, or from a molecule that the method binds by under 3kT. They haven't been checked against measurements, and aren't rates of growth or etching.", "tables": [{"of": "From the gas over saddle 2. It's for a free site and an ideal gas at 1 Torr, and holds while adsorbed molecules mostly desorb again. None is given where they would mostly fill the site. In CCSD(T) on a cluster, HSE06-D3(BJ) and ωB97M-V another saddle or minimum gives a larger rise, so there the step is probably slower.", "rates": [{"celsius": 400, "log10_per_second": {"r²SCAN+rVV10": -10.3, "CCSD(T) on a cluster": -10.2, "HSE06-D3(BJ)": -8.7, "rev-vdW-DF2": -9.0, "RPBE": -13.6, "ωB97M-V": -9.2}, "spread_in_decades": 1.6}, {"celsius": 600, "log10_per_second": {"r²SCAN+rVV10": -7.6, "CCSD(T) on a cluster": -7.5, "HSE06-D3(BJ)": -6.4, "rev-vdW-DF2": -6.6, "RPBE": -10.2, "ωB97M-V": -6.8}, "spread_in_decades": 1.2}, {"celsius": 800, "log10_per_second": {"r²SCAN+rVV10": -5.9, "CCSD(T) on a cluster": -5.8, "HSE06-D3(BJ)": -4.9, "rev-vdW-DF2": -5.1, "RPBE": -8.0, "ωB97M-V": -5.2}, "spread_in_decades": 1.0}, {"celsius": 1000, "log10_per_second": {"r²SCAN+rVV10": -4.6, "CCSD(T) on a cluster": -4.6, "HSE06-D3(BJ)": -3.8, "rev-vdW-DF2": -4.0, "RPBE": -6.4, "ωB97M-V": -4.1}, "spread_in_decades": 0.8}]}, {"of": "From the adsorbed complex over saddle 2. The molecule can desorb instead, so this doesn't rank gases by how readily they react. In CCSD(T) on a cluster, HSE06-D3(BJ) and ωB97M-V another saddle or minimum gives a larger rise, so there the step is probably slower.", "rates": [{"celsius": 400, "log10_per_second": {"r²SCAN+rVV10": -1.0, "CCSD(T) on a cluster": -1.8, "HSE06-D3(BJ)": -0.8, "rev-vdW-DF2": 0.0, "RPBE": null, "ωB97M-V": -0.8}, "spread_in_decades": 1.8}, {"celsius": 600, "log10_per_second": {"r²SCAN+rVV10": 2.0, "CCSD(T) on a cluster": 1.4, "HSE06-D3(BJ)": 2.2, "rev-vdW-DF2": 2.8, "RPBE": null, "ωB97M-V": 2.2}, "spread_in_decades": 1.4}, {"celsius": 800, "log10_per_second": {"r²SCAN+rVV10": 3.9, "CCSD(T) on a cluster": 3.4, "HSE06-D3(BJ)": 4.1, "rev-vdW-DF2": 4.5, "RPBE": null, "ωB97M-V": 4.0}, "spread_in_decades": 1.1}, {"celsius": 1000, "log10_per_second": {"r²SCAN+rVV10": null, "CCSD(T) on a cluster": 4.8, "HSE06-D3(BJ)": 5.3, "rev-vdW-DF2": 5.7, "RPBE": null, "ωB97M-V": 5.3}}]}, {"of": "Backwards from the path's end over saddle 2. The molecule can desorb instead, so this doesn't rank gases by how readily they react. In CCSD(T) on a cluster, HSE06-D3(BJ) and ωB97M-V another saddle or minimum gives a larger rise, so there the step is probably slower.", "rates": [{"celsius": 400, "log10_per_second": {"r²SCAN+rVV10": -1.8, "CCSD(T) on a cluster": -2.6, "HSE06-D3(BJ)": -1.6, "rev-vdW-DF2": -0.7, "RPBE": null, "ωB97M-V": -1.6}, "spread_in_decades": 1.9}, {"celsius": 600, "log10_per_second": {"r²SCAN+rVV10": null, "CCSD(T) on a cluster": 0.7, "HSE06-D3(BJ)": 1.4, "rev-vdW-DF2": null, "RPBE": null, "ωB97M-V": 1.4}}]}]}, "notes": ["Where two minima follow each other on the path, the saddle between them wasn't located. They can differ in conformation or in bonding.", "HSE06-D3(BJ)'s values are less sure, since the program warned of saddle 2 (dispersion reference change)."], "states": {"about": "All of these are r²SCAN+rVV10's, unless a key names another method. An atom's number is its place in the cell, and a bonded neighbour is any atom within about 1.3 times the sum of the covalent radii, which at a saddle can be a mere contact. Energies count from the surface before the step, with any arriving gas far away. An imaginary wavenumber is from DFT's curvature along a direction that the optimiser's model gave, so its size is a lower limit. Stiff vibrations are the harmonic ones above 1300 cm⁻¹, of the atoms around the reacting bonds alone. Bader's charges are left out where their basins were doubtful, and on a slab with covalent bonds between like atoms, where their signs can mislead. Löwdin's are on another scale, and are too positive by the electrons that their orbitals miss, as their mean shows. A slab's gap and edges are those of the whole thin slab at its k-points, surface states and underside included, so they aren't the material's own. Those points omit Γ, so they can overstate even the slab's gap, and serve only to compare states. Where a molecule has no bound empty level, its LUMO is a state of its box. The dipole is the whole cell's, and is positive where its positive end is on top.", "in_order": [{"state": "the surface before the step", "is": "a minimum", "lengths_Å": {"Si5–H83": 1.5}, "stiff_vibrations_per_cm": [2146, 2147, 2152], "bonded_neighbours_Å": {"Si5": "H83 1.50, Si2 2.34, Si3 2.34, Si17 2.35", "H83": "Si5 1.50"}, "loewdin_charges_e": {"Si5": 0.14, "H83": -0.05, "mean of all atoms": 0.04}, "gap_eV": {"r²SCAN+rVV10": 2.07, "HSE06-D3(BJ)": 2.5}, "band_edges_from_the_vacuum_eV": {"r²SCAN+rVV10": {"highest_filled": -5.29, "lowest_empty": -3.23}, "HSE06-D3(BJ)": {"highest_filled": -5.52, "lowest_empty": -3.02}}, "dipole_e_Å": 0.0}, {"state": "the arriving gas", "is": "a molecule of Si₃H₈", "lengths_Å": {"H87–Si85": 3.19, "Si86–Si85": 2.34, "Si86–H87": 1.48}, "stiff_vibrations_per_cm": [2191, 2198, 2209, 2213, 2217, 2218, 2220, 2222], "bonded_neighbours_Å": {"Si85": "H95 1.49, H94 1.49, Si86 2.34, Si90 2.34", "Si86": "H87 1.48, H89 1.49, H88 1.49, Si85 2.34", "H87": "Si86 1.48"}, "loewdin_charges_e": {"Si85": 0.24, "Si86": 0.4, "H87": -0.06, "mean of all atoms": 0.05}, "homo_lumo_gap_eV": {"r²SCAN+rVV10": 6.35, "HSE06-D3(BJ)": 6.88}}, {"state": "the adsorbed complex", "is": "a minimum off the path, the lowest that was found with the gas whole, which may lie at another site", "energy_eV": -0.31, "lengths_Å": {"H87–Si85": 3.2, "Si86–Si85": 2.34, "Si86–H87": 1.49, "Si86–H79": 2.96, "Si90–H81": 3.11}, "bonded_neighbours_Å": {"H79": "Si9 1.49", "H81": "Si11 1.50", "Si85": "H94 1.49, H95 1.49, Si90 2.34, Si86 2.34", "Si86": "H88 1.49, H89 1.49, H87 1.49, Si85 2.34", "H87": "Si86 1.49", "Si90": "H93 1.49, H91 1.49, H92 1.49, Si85 2.34"}, "loewdin_charges_e": {"H79": -0.07, "H81": -0.06, "Si85": 0.23, "Si86": 0.39, "H87": -0.07, "Si90": 0.39, "mean of all atoms": 0.04}, "gap_eV": {"r²SCAN+rVV10": 2.06, "HSE06-D3(BJ)": 2.5}, "dipole_e_Å": -0.02}, {"state": "the path's start", "is": "a minimum", "energy_eV": -0.23, "lengths_Å": {"Si86–Si5": 4.46, "Si86–H83": 3.21, "H87–Si85": 3.18, "Si86–Si85": 2.34, "Si86–H87": 1.49, "Si5–H83": 1.49}}, {"state": "saddle 1", "is": "a saddle", "energy_eV": 1.42, "lengths_Å": {"Si86–Si5": 4.0, "Si86–H83": 2.81, "H87–Si85": 2.04, "Si86–Si85": 2.52, "Si86–H87": 1.52, "Si5–H83": 1.5}, "angles_deg": {"Si85–Si86–Si5": 133, "H87–Si86–Si5": 173, "H83–Si5–Si86": 30, "Si85–Si86–H83": 118, "H87–Si86–H83": 172, "Si5–H83–Si86": 134, "Si86–Si85–H87": 37, "Si86–H87–Si85": 89}, "imaginary_wavenumber_per_cm": 394, "bonded_neighbours_Å": {"Si5": "H83 1.50, Si17 2.34, Si3 2.34, Si2 2.34", "H83": "Si5 1.50", "Si85": "H95 1.49, H94 1.49, Si90 2.34, Si86 2.52", "Si86": "H89 1.50, H88 1.50, H87 1.52, Si85 2.52", "H87": "Si86 1.52"}, "loewdin_charges_e": {"Si5": 0.14, "H83": -0.07, "Si85": 0.45, "Si86": 0.13, "H87": -0.02, "mean of all atoms": 0.04}, "gap_eV": {"r²SCAN+rVV10": 2.06, "HSE06-D3(BJ)": 2.5}, "dipole_e_Å": 0.01}, {"state": "intermediate 1", "is": "a minimum", "energy_eV": 1.42, "lengths_Å": {"Si86–Si5": 3.96, "Si86–H83": 2.75, "H87–Si85": 1.87, "Si86–Si85": 2.54, "Si86–H87": 1.54, "Si5–H83": 1.5}}, {"state": "intermediate 2", "is": "a minimum", "energy_eV": 1.41, "lengths_Å": {"Si86–Si5": 3.82, "Si86–H83": 3.09, "H87–Si85": 1.97, "Si86–Si85": 2.51, "Si86–H87": 1.53, "Si5–H83": 1.5}}, {"state": "saddle 2", "is": "a saddle", "energy_eV": 1.47, "lengths_Å": {"Si86–Si5": 3.08, "Si86–H83": 2.09, "H87–Si85": 1.58, "Si86–Si85": 2.9, "Si86–H87": 1.76, "Si5–H83": 1.51}, "angles_deg": {"Si85–Si86–Si5": 154, "H87–Si86–Si5": 178, "H83–Si5–Si86": 37, "Si85–Si86–H83": 128, "H87–Si86–H83": 156, "Si5–H83–Si86": 116, "Si86–Si85–H87": 32, "Si86–H87–Si85": 120}, "imaginary_wavenumber_per_cm": 51, "bonded_neighbours_Å": {"Si5": "H83 1.51, Si2 2.34, Si3 2.34, Si17 2.35", "H83": "Si5 1.51", "Si85": "H94 1.48, H95 1.49, H87 1.58, Si90 2.33, Si86 2.90", "Si86": "H89 1.52, H88 1.52, H87 1.76, Si85 2.90", "H87": "Si85 1.58, Si86 1.76"}, "loewdin_charges_e": {"Si5": 0.17, "H83": -0.04, "Si85": 0.49, "Si86": 0.09, "H87": -0.07, "mean of all atoms": 0.04}, "gap_eV": {"r²SCAN+rVV10": 2.06, "HSE06-D3(BJ)": 2.49}, "dipole_e_Å": 0.07}, {"state": "the path's end", "is": "a minimum", "energy_eV": -0.34, "lengths_Å": {"Si86–Si5": 2.35, "Si86–H83": 1.48, "H87–Si85": 1.49, "Si86–Si85": 4.33, "Si86–H87": 3.22, "Si5–H83": 3.28}, "bonded_neighbours_Å": {"Si5": "Si2 2.35, Si3 2.35, Si86 2.35, Si17 2.36", "H83": "Si86 1.48", "Si85": "H95 1.48, H94 1.49, H87 1.49, Si90 2.34", "Si86": "H83 1.48, H88 1.49, H89 1.49, Si5 2.35", "H87": "Si85 1.49"}, "loewdin_charges_e": {"Si5": -0.01, "H83": -0.09, "Si85": 0.4, "Si86": 0.4, "H87": -0.08, "mean of all atoms": 0.04}, "gap_eV": {"r²SCAN+rVV10": 2.05, "HSE06-D3(BJ)": 2.48}, "dipole_e_Å": -0.01}, {"state": "the surface after the step", "is": "a minimum", "lengths_Å": {"Si86–Si5": 2.35, "Si86–H83": 1.48, "Si5–H83": 3.29}, "stiff_vibrations_per_cm": [2141, 2148, 2194, 2209, 2236], "bonded_neighbours_Å": {"Si5": "Si2 2.35, Si3 2.35, Si86 2.35, Si17 2.36", "H83": "Si86 1.48", "Si86": "H83 1.48, H88 1.49, H89 1.49, Si5 2.35"}, "loewdin_charges_e": {"Si5": -0.01, "H83": -0.07, "Si86": 0.4, "mean of all atoms": 0.04}, "gap_eV": {"r²SCAN+rVV10": 2.05, "HSE06-D3(BJ)": 2.48}, "band_edges_from_the_vacuum_eV": {"r²SCAN+rVV10": {"highest_filled": -5.31, "lowest_empty": -3.26}, "HSE06-D3(BJ)": {"highest_filled": -5.55, "lowest_empty": -3.06}}, "dipole_e_Å": -0.02}, {"state": "the leaving gas", "is": "a molecule of Si₂H₆", "lengths_Å": {"H87–Si85": 1.48}, "stiff_vibrations_per_cm": [2209, 2215, 2216, 2218, 2225, 2226], "bonded_neighbours_Å": {"Si85": "H95 1.48, H87 1.48, H94 1.48, Si90 2.33", "H87": "Si85 1.48"}, "loewdin_charges_e": {"Si85": 0.4, "H87": -0.07, "mean of all atoms": 0.05}, "homo_lumo_gap_eV": {"r²SCAN+rVV10": 7.19, "HSE06-D3(BJ)": 7.46}}]}, "structures": {"about": "Positions in Å of the reacting groups and the atoms that hold them, with the vacuum along +z. The slab is periodic in its plane, so two bonded atoms may be printed a cell apart. The minima and saddles are r²SCAN+rVV10's.", "the path's start": "Si2 3.85 1.38 14.88; Si3 7.68 1.37 14.88; Si5 5.77 2.72 14.86; Si17 5.77 4.08 12.95; H83 5.77 3.63 16.05; Si85 5.63 5.51 20.44; Si86 5.65 3.49 19.26; H87 5.63 2.34 20.19; H88 4.47 3.41 18.37; H89 6.88 3.41 18.42; Si90 5.64 7.37 19.03; H91 5.68 8.63 19.82; H92 6.83 7.32 18.15; H93 4.42 7.37 18.18; H94 4.42 5.55 21.31; H95 6.83 5.56 21.33", "saddle 1": "Si2 3.85 1.38 14.89; Si3 7.68 1.38 14.89; Si5 5.76 2.72 14.85; Si17 5.77 4.08 12.94; H83 5.77 3.64 16.03; Si85 5.72 5.28 20.29; Si86 5.73 3.24 18.82; H87 5.72 3.24 20.33; H88 4.53 4.09 18.51; H89 6.91 4.13 18.53; Si90 5.71 7.25 19.03; H91 5.73 8.47 19.89; H92 6.90 7.27 18.15; H93 4.49 7.29 18.19; H94 4.52 5.26 21.18; H95 6.92 5.26 21.16", "saddle 2": "Si2 3.83 1.37 14.90; Si3 7.70 1.37 14.90; Si5 5.76 2.69 14.84; Si17 5.77 4.07 12.94; H83 5.76 3.75 15.93; Si85 5.62 4.62 20.33; Si86 5.84 3.06 17.90; H87 5.90 3.22 19.65; H88 4.72 4.09 17.89; H89 6.97 4.06 17.78; Si90 6.39 6.56 19.29; H91 6.27 7.71 20.23; H92 7.82 6.39 18.94; H93 5.60 6.83 18.07; H94 4.16 4.61 20.59; H95 6.33 4.37 21.61", "the path's end": "Si2 3.84 1.35 14.86; Si3 7.68 1.36 14.87; Si5 5.75 2.70 14.91; Si17 5.76 4.09 13.01; H83 6.20 4.95 17.26; Si85 5.59 5.98 20.70; Si86 5.60 3.60 17.09; H87 5.62 4.60 20.15; H88 4.18 3.66 17.49; H89 6.31 2.64 17.98; Si90 5.65 7.56 18.98; H91 5.59 8.94 19.55; H92 6.89 7.43 18.19; H93 4.48 7.38 18.08; H94 4.35 6.14 21.50; H95 6.76 6.15 21.60"}, "run_times": ["relaxations with the learned potential PET-MAD and D3(BJ) (84 atoms): 15 s on 8 vCPUs (Intel Xeon).", "search for the step's paths with the learned potential PET-MAD and D3(BJ) (95 atoms): 1,577 s on 16 vCPUs (Intel Xeon).", "r²SCAN+rVV10 relaxation in our DFT code, with the learned potential PET-MAD choosing the steps, 5 runs (84 to 95 atoms): 30 to 57 s each on 16 vCPUs (AMD EPYC).", "r²SCAN+rVV10 single point in our DFT code, with a search for lower electronic states, 11 runs (84 to 95 atoms): 48 to 89 s each on 16 vCPUs (AMD EPYC, Intel Xeon).", "r²SCAN+rVV10 relaxation of a molecule in our DFT code, with the learned potential PET-MAD choosing the steps, 2 runs (8 to 11 atoms): 22 to 29 s each on 8 vCPUs (AMD EPYC).", "r²SCAN+rVV10 single point of a molecule in our DFT code, with a search for lower electronic states, 2 runs (8 to 11 atoms): 31 to 32 s each on 8 vCPUs (AMD EPYC).", "r²SCAN+rVV10 search for saddles and their ends in our DFT code, with the learned potential PET-MAD choosing the steps (95 atoms): 978 s on 16 vCPUs (AMD EPYC).", "rev-vdW-DF2 single point of a molecule in our DFT code, with a search for lower electronic states, 2 runs (8 to 11 atoms): 13 to 22 s each on 8 vCPUs (AMD EPYC).", "RPBE single point of a molecule in our DFT code, with a search for lower electronic states, 2 runs (8 to 11 atoms): 8 to 11 s each on 8 vCPUs (AMD EPYC).", "HSE06-D3(BJ) single point of a molecule in our DFT code, with a search for lower electronic states, 2 runs (8 to 11 atoms): 26 to 28 s each on 8 vCPUs (AMD EPYC).", "ωB97M-V single point of a molecule in our DFT code, with a search for lower electronic states, 2 runs (8 to 11 atoms): 84 to 118 s each on 8 vCPUs (AMD EPYC, Intel Xeon).", "rev-vdW-DF2 single point in our DFT code, with a search for lower electronic states (84 atoms): 33 s on 16 vCPUs (AMD EPYC).", "RPBE single point in our DFT code, with a search for lower electronic states (84 atoms): 25 s on 16 vCPUs (AMD EPYC).", "HSE06-D3(BJ) single point in our DFT code, with a search for lower electronic states (84 atoms): 15 s on one H200.", "ωB97M-V single point in our DFT code, with a search for lower electronic states (84 atoms): 38 s on one H200.", "rev-vdW-DF2 single points on 5 structures in our DFT code, with a search for lower electronic states (95 atoms): 213 s on 16 vCPUs (AMD EPYC).", "RPBE single points on 5 structures in our DFT code, with a search for lower electronic states (95 atoms): 224 s on 16 vCPUs (AMD EPYC).", "HSE06-D3(BJ) single points on 5 structures in our DFT code, with a search for lower electronic states (95 atoms): 91 s on one H200.", "ωB97M-V single points on 5 structures in our DFT code, with a search for lower electronic states (95 atoms): 204 s on one H200.", "r²SCAN+rVV10 force constants by finite differences in our DFT code, 6 runs (84 to 95 atoms): 230 to 874 s each on 16 vCPUs (AMD EPYC).", "r²SCAN+rVV10 force constants by finite differences in our DFT code, 2 runs (8 to 11 atoms): 178 to 328 s each on 8 vCPUs (AMD EPYC).", "single points of a molecule or a capped cluster in HSE06-D3(BJ), ωB97M-V, r²SCAN+rVV10, in a triple-zeta basis, in our DFT code, 8 runs (8 to 25 atoms): 5 to 27 s each on 8 vCPUs (AMD EPYC).", "CCSD(T) of a molecule or a capped cluster in a triple-zeta basis, with MP2 in a quadruple-zeta one, in our DFT code, 4 runs (8 to 17 atoms): 13 to 97 s each on 8 vCPUs (AMD EPYC).", "CCSD(T) of a molecule or a capped cluster in a triple-zeta basis, with MP2 in a quadruple-zeta one, in our DFT code, 4 runs (25 atoms): 134 to 174 s each on 16 vCPUs (AMD EPYC)."]}